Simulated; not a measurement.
{"formula": "LiMg2RuH7", "space_group": "P6_3/mmc", "property": "band gap", "method": {"name": "HSE06, without phonons or spin–orbit coupling, but for the values that name the coupling", "program": "dft"}, "notes": ["If this gap lies between the filled and the empty d levels of Ru, excitations within that shell can absorb light far below it."], "structure": {"cell": {"a": 4.676, "c": 10.605}, "sites": [["Li", "2b", 0, 0, 0.25], ["Mg", "4f", "1/3", "2/3", 0.0755], ["Ru", "2a", 0, 0, 0], ["H", "2c", "1/3", "2/3", 0.25], ["H", "12k", 0.1658, 0.3316, 0.5951]], "relaxed_in": "r²SCAN", "starting_structure": "a measured one, of the deuterated compound, from the Crystallography Open Database"}, "values": {"band_gap_eV": 4.55, "gap_type": "direct", "valence_top_at": "M", "conduction_bottom_at": "M", "least_direct_gap_eV": 4.55, "band_gap_with_spin_orbit_eV": 4.53}, "ground_state": {"method": "r²SCAN", "program": "dft", "energy_above_hull_meV_per_atom": 0, "band_gap_eV": 3.53, "magnetic_order": "none"}, "notes_on_the_results": {"notes": ["The gap with spin–orbit coupling is HSE06's, less the 0.02 eV that the coupling takes from the gap in r²SCAN on this structure."], "on_the_method": {"known_error": "In our tests on 13 compounds of Ru, Rh or Os without moments, to which it gave under 2.3 eV, HSE06's gap was always wider than the measured one, by 0.35 eV on average."}}, "run_times": {"this_property": ["HSE06 single point with band energies (22 atoms, 32 k-points, bands at 2 k-points): 16 s on 16 vCPUs (AMD EPYC).", "r²SCAN+SOC single point with band energies (22 atoms, 75 k-points, with a search for the band edges over many further k-points): 8 s on 16 vCPUs (AMD EPYC).", "Together these used 6.4 vCPU-minutes.", "Of these, the runs added for a study of the band edges with spin–orbit coupling (methods run: r²SCAN+SOC) used 2.1 vCPU-minutes.", "A calculation may also rest on runs that weren't added for it."]}}